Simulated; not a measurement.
{"formula": "LaAlTe3", "space_group": "C2/m", "property": "orbital make-up of the electronic states", "method": {"name": "r²SCAN+rVV10, with Löwdin's projections of the states", "program": "our DFT code", "known_error": "In our tests on 61 crystals, our DFT code and VASP agreed within 0.05 eV on a centre and 1 point on a share nine times in ten, but another choice of orbitals often changes a share by 10 to 60% of itself, and typically moves a centre by 0.1 eV, or by 0.3 for an early metal's d and 0.7 for a metal's p."}, "notes": ["Our DFT code projects the states on free atoms' orbitals, made orthogonal by Löwdin's method, and our own script averages over energy, so counts and shares are approximate.", "A shell's centre is the mean energy of the middle 80% of its filled states, over all its element's atoms, and its marks are the means around their 10% and 90% points. Its count includes its share of the bonds, so a formally empty shell has one too.", "Energies are from the valence-band top, and states are counted down to −12 eV, or −17 for La 5d, Al 3p, Te 5s and Te 5p. A shell may have gaps between its marks, so its centre is a mean and needn't be a level. Weight in a distant band can pull a mark far out, and the centre too.", "The shares of the highest filled and the lowest empty state are means over any states that are degenerate with them. Those within 0.3 eV can differ, since a flatter band nearby can outweigh that state.", "The rest of the states lies in shells that aren't named, such as most elements' outer s, or in no orbital, as between the atoms. Most metals' empty p shells aren't projected on, so their neighbours' counts and shares take in part of that weight.", "The d shell of La is wide enough to take in part of the neighbours' states, so its weight in the filled states can be too high.", "The f shell of La is empty in the free atom, so its count is mixed in from other states, and its weight in the filled states depends much on the projection.", "r²SCAN puts the empty f levels of La too low, so their share of the lowest empty states can be too high.", "These states are calculated without spin–orbit coupling, which would split Te 5p.", "The remaining notes are on the crystal's structure and ground state.", "Without spin–orbit coupling, a narrow gap in r²SCAN+rVV10 of a compound of Sb, Te, Hg or Tl can be too wide as well as too narrow."], "values": {"filled_shells": {"La 5d": {"electrons_per_atom": 1.8, "centre_eV": null, "lower_mark_eV": null, "upper_mark_eV": -0.8}, "La 4f": {"electrons_per_atom": 0.2, "centre_eV": -1.44, "lower_mark_eV": -4.2, "upper_mark_eV": -0.5}, "Al 3p": {"electrons_per_atom": 1.8, "centre_eV": null, "lower_mark_eV": null, "upper_mark_eV": -1.7}, "Te 5s": {"electrons_per_atom": 1.7, "centre_eV": -10.83, "lower_mark_eV": -11.7, "upper_mark_eV": -8.3}, "Te 5p": {"electrons_per_atom": 4.5, "centre_eV": -2.27, "lower_mark_eV": -4.6, "upper_mark_eV": -0.7}}, "shares_within_0.3_eV_of_the_valence_band_top_percent": {"Te 5p": 87, "La 5d": 4, "Al 3p": 2, "La 4f": 2, "the rest": 4}, "shares_within_0.3_eV_of_the_conduction_band_bottom_percent": {"La 5d": 45, "Al 3p": 18, "La 4f": 11, "Te 5p": 8, "Te 5s": 3, "the rest": 14}, "shares_of_the_highest_filled_state_percent": {"Te 5p": 89, "La 5d": 3, "Al 3p": 3, "La 4f": 2, "the rest": 3}, "shares_of_the_lowest_empty_state_percent": {"La 5d": 44, "Al 3p": 30, "La 4f": 8, "Te 5p": 6, "Te 5s": 5, "the rest": 8}}, "structure": {"cell": {"a": 13.844, "b": 9.915, "c": 4.786, "beta": 90.35}, "sites": [["La", "4i", 0.233, 0, 0.7628], ["Al", "4g", 0, 0.3128, 0], ["Te", "4i", 0.3976, 0, 0.2605], ["Te", "8j", 0.1415, 0.1972, 0.2606]], "relaxed_in": "r²SCAN+rVV10", "starting_structure": "a calculated one from the Alexandria database"}, "ground_state": {"method": "r²SCAN+rVV10", "program": "our DFT code", "energy_above_hull_meV_per_atom": 68, "magnetic_order": "none"}, "notes_on_the_results": {"notes": ["Part of La 5d lies far down, among the s bands, which pull its lower mark down to −8.9 eV, and can pull its centre too, which comes out at −2.65 eV, so neither is given as a value.", "Part of Al 3p lies far down, among the s bands, which pull its lower mark down to −11.1 eV, and can pull its centre too, which comes out at −5.12 eV, so neither is given as a value."]}, "run_times": {"this_property": ["Our DFT code, r²SCAN+rVV10 single point with density of states (10 atoms, 96 k-points, 588-point k-mesh for the density of states): 35 s on 16 vCPUs (AMD EPYC)."]}}